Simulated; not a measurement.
{"formula": "NbO2F", "space_group": "Imma", "property": "band gap", "method": {"name": "HSE06, without phonons or spin–orbit coupling, but for the values that name the coupling", "program": "dft", "known_error": "In our tests on 25 oxides of early transition metals to which it gave 2 to 4 eV, HSE06 missed the measured gap, mostly an edge of absorption, by 0.4 eV on average, and was usually too wide."}, "notes": ["HSE06's band edges were sought on its k-mesh, at points where the ground state's bands lie at or near their edges, and where its own levels pointed to a narrower gap. So a place that symmetry doesn't fix is usually taken from those bands, and is only rough.", "Coordinates of k are in the reciprocal axes of the conventional cell."], "values": {"band_gap_eV": 3.48, "gap_type": "indirect", "valence_top_at": "near k = (0.33, 1, 0.37)", "conduction_bottom_at": "Γ", "least_direct_gap_eV": 3.52, "least_direct_gap_at": "Γ", "band_gap_with_spin_orbit_eV": 3.45}, "measured": ["Measured on NbO2F (alloy, Pm-3m): band gap 3.2 eV.", "Measured on NbO2F (alloy, Pm-3m): band gap 3.29 eV (UV-vis diffuse reflectance).", "Measured on NbO2F (ReO3 type, Pm-3m): optical gap 3.1 eV (diffuse reflectance)."], "structure": {"cell": {"a": 7.622, "b": 16.919, "c": 5.669}, "sites": [["Nb", "4e", 0, 0.25, 0.3202], ["Nb", "8h", 0, 0.0826, 0.7709], ["O", "4a", 0, 0, 0], ["O", "4c", 0.25, 0.25, 0.25], ["O", "8g", 0.25, 0.5797, 0.25], ["O", "8h", 0, 0.1664, 0.5264], ["F", "4b", 0, 0, 0.5], ["F", "8h", 0, 0.1647, 0.0153]], "relaxed_in": "r²SCAN", "starting_structure": "a calculated one from the Materials Project"}, "ground_state": {"method": "r²SCAN", "program": "dft", "energy_above_hull_meV_per_atom": 78, "band_gap_eV": 2.53, "magnetic_order": "none"}, "notes_on_the_results": {"notes": ["The gap with spin–orbit coupling is HSE06's, less the 0.03 eV that the coupling takes from the gap in r²SCAN on this structure.", "The remaining notes are on the crystal's structure and ground state.", "The crystal lies 78 meV per atom above another structure of this formula, one from our own calculations in space group P3_121."]}, "run_times": {"this_property": ["HSE06 single point with band energies (24 atoms, 32 k-points, bands at 8 k-points): 20 s on 16 vCPUs (AMD EPYC).", "r²SCAN+SOC single point with band energies (24 atoms, 24 k-points, with a search for the band edges over many further k-points): 32 s on 16 vCPUs (Intel Xeon).", "Together these used 14 vCPU-minutes.", "Of these, the runs added for a study of the band edges with spin–orbit coupling (methods run: r²SCAN+SOC) used 8.5 vCPU-minutes.", "A calculation may also rest on runs that weren't added for it."]}}